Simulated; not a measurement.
{"formula": "RbH2PO4·H2O", "space_group": "P2_1/c", "property": "infrared spectrum", "method": {"name": "r²SCAN, from the harmonic vibrations at Γ and the Born charges", "program": "dft", "known_error": "In our tests of r²SCAN on 200 measured infrared and Raman lines of 41 crystals, half of the frequencies were within 1.6% and nine in ten within 7%, soft ones worst, but no intensity was compared with a measurement."}, "notes": ["By symmetry, the optical modes are 33Ag + 33Bg, seen in Raman spectra alone; and 32Au + 31Bu, seen in infrared spectra alone.", "Only a few kinds of bond are examined in naming a mode's motion, so it may also stretch others.", "The lines are at their harmonic, transverse frequencies. Stability away from Γ wasn't calculated. Intensities are areas, averaged over directions and for a mole of the formula as it's written. A relative one has the largest as 100, and is null where symmetry forbids the line. Brackets give the direction of the field that is absorbed. Only the main shares of the kinetic energy are given.", "Harmonic stretches of bonds to H lie several per cent above the real ones.", "The remaining notes are on the crystal's structure and ground state.", "The gap in r²SCAN is typically 20 to 30% too narrow, by our tests."], "values": {"infrared_active_lines": 63, "strongest_line_cm-1": 2964, "its_intensity_km_per_mol": 2530, "total_intensity_km_per_mol": 11291, "highest_polar_longitudinal_frequency_cm-1": 3704, "lines": [{"frequency_cm-1": 42, "symmetry": "Ag", "relative_intensity": null, "raman_active": true, "kinetic_energy": "Rb 78%, O 21%"}, {"frequency_cm-1": 50, "symmetry": "Bg", "relative_intensity": null, "raman_active": true, "kinetic_energy": "Rb 71%, O 27%"}, {"frequency_cm-1": 53, "symmetry": "Au (∥ b)", "relative_intensity": 0, "raman_active": false, "kinetic_energy": "Rb 91%"}, {"frequency_cm-1": 60, "symmetry": "Bu (⊥ b)", "relative_intensity": 0, "raman_active": false, "kinetic_energy": "Rb 65%, O 30%"}, {"frequency_cm-1": 60, "symmetry": "Bg", "relative_intensity": null, "raman_active": true, "kinetic_energy": "Rb 71%, O 25%"}, {"frequency_cm-1": 61, "symmetry": "Ag", "relative_intensity": null, "raman_active": true, "kinetic_energy": "Rb 74%, O 17%"}, {"frequency_cm-1": 64, "symmetry": "Bu (⊥ b)", "relative_intensity": 0, "raman_active": false, "kinetic_energy": "Rb 60%, O 29%"}, {"frequency_cm-1": 69, "symmetry": "Au (∥ b)", "relative_intensity": 0, "raman_active": false, "kinetic_energy": "Rb 70%, O 26%"}, {"frequency_cm-1": 71, "symmetry": "Ag", "relative_intensity": null, "raman_active": true, "kinetic_energy": "Rb 57%, O 32%"}, {"frequency_cm-1": 73, "symmetry": "Bg", "relative_intensity": null, "raman_active": true, "kinetic_energy": "O 47%, Rb 35%, P 15%"}, {"frequency_cm-1": 75, "symmetry": "Bg", "relative_intensity": null, "raman_active": true, "kinetic_energy": "Rb 46%, O 40%"}, {"frequency_cm-1": 78, "symmetry": "Ag", "relative_intensity": null, "raman_active": true, "kinetic_energy": "O 57%, Rb 30%"}, {"frequency_cm-1": 85, "symmetry": "Ag", "relative_intensity": null, "raman_active": true, "kinetic_energy": "O 67%, P 17%"}, {"frequency_cm-1": 86, "symmetry": "Au (∥ b)", "relative_intensity": 0, "raman_active": false, "kinetic_energy": "O 79%"}, {"frequency_cm-1": 88, "symmetry": "Bu (⊥ b)", "relative_intensity": 0, "raman_active": false, "kinetic_energy": "O 45%, Rb 43%"}, {"frequency_cm-1": 91, "symmetry": "Au (∥ b)", "relative_intensity": 0, "raman_active": false, "kinetic_energy": "O 49%, Rb 40%"}, {"frequency_cm-1": 93, "symmetry": "Bg", "relative_intensity": null, "raman_active": true, "kinetic_energy": "O 54%, Rb 44%"}, {"frequency_cm-1": 97, "symmetry": "Au (∥ b)", "relative_intensity": 0, "raman_active": false, "kinetic_energy": "O 85%", "motion": "turns H₂PO₄ groups"}, {"frequency_cm-1": 100, "symmetry": "Ag", "relative_intensity": null, "raman_active": true, "kinetic_energy": "O 81%"}, {"frequency_cm-1": 100, "symmetry": "Bu (⊥ b)", "relative_intensity": 0, "raman_active": false, "kinetic_energy": "O 74%, Rb 20%"}, {"frequency_cm-1": 109, "symmetry": "Ag", "relative_intensity": null, "raman_active": true, "kinetic_energy": "O 80%", "motion": "shifts H₂O groups"}, {"frequency_cm-1": 113, "symmetry": "Au (∥ b)", "relative_intensity": 0, "raman_active": false, "kinetic_energy": "O 77%, P 17%"}, {"frequency_cm-1": 118, "symmetry": "Bu (⊥ b)", "relative_intensity": 0, "raman_active": false, "kinetic_energy": "O 86%", "motion": "turns H₂PO₄ groups"}, {"frequency_cm-1": 119, "symmetry": "Bg", "relative_intensity": null, "raman_active": true, "kinetic_energy": "O 69%, P 18%"}, {"frequency_cm-1": 120, "symmetry": "Au (∥ b)", "relative_intensity": 0, "raman_active": false, "kinetic_energy": "O 63%, Rb 29%"}, {"frequency_cm-1": 121, "symmetry": "Ag", "relative_intensity": null, "raman_active": true, "kinetic_energy": "O 74%, P 21%", "motion": "shifts H₂PO₄ groups"}, {"frequency_cm-1": 122, "symmetry": "Ag", "relative_intensity": null, "raman_active": true, "kinetic_energy": "O 70%, P 15%"}, {"frequency_cm-1": 125, "symmetry": "Bg", "relative_intensity": null, "raman_active": true, "kinetic_energy": "O 88%", "motion": "shifts H₂O groups"}, {"frequency_cm-1": 128, "symmetry": "Bu (⊥ b)", "relative_intensity": 0, "raman_active": false, "kinetic_energy": "O 90%"}, {"frequency_cm-1": 134, "symmetry": "Bg", "relative_intensity": null, "raman_active": true, "kinetic_energy": "O 81%", "motion": "turns H₂PO₄ groups"}, {"frequency_cm-1": 144, "symmetry": "Bu (⊥ b)", "relative_intensity": 0, "raman_active": false, "kinetic_energy": "O 85%", "motion": "turns H₂PO₄ groups"}, {"frequency_cm-1": 156, "symmetry": "Au (∥ b)", "relative_intensity": 1, "raman_active": false, "kinetic_energy": "O 86%"}, {"frequency_cm-1": 163, "symmetry": "Ag", "relative_intensity": null, "raman_active": true, "kinetic_energy": "O 89%", "motion": "turns H₂PO₄ groups"}, {"frequency_cm-1": 176, "symmetry": "Bg", "relative_intensity": null, "raman_active": true, "kinetic_energy": "O 85%", "motion": "shifts H₂O groups"}, {"frequency_cm-1": 177, "symmetry": "Ag", "relative_intensity": null, "raman_active": true, "kinetic_energy": "O 89%", "motion": "shifts H₂O groups"}, {"frequency_cm-1": 178, "symmetry": "Au (∥ b)", "relative_intensity": 0, "raman_active": false, "kinetic_energy": "O 85%", "motion": "shifts H₂O groups"}, {"frequency_cm-1": 181, "symmetry": "Bu (⊥ b)", "relative_intensity": 0, "raman_active": false, "kinetic_energy": "O 85%", "motion": "shifts H₂O groups"}, {"frequency_cm-1": 198, "symmetry": "Bg", "relative_intensity": null, "raman_active": true, "kinetic_energy": "O 71%, P 26%", "motion": "shifts H₂PO₄ groups"}, {"frequency_cm-1": 213, "symmetry": "Bu (⊥ b)", "relative_intensity": 0, "raman_active": false, "kinetic_energy": "O 72%, P 22%", "motion": "shifts H₂PO₄ groups"}, {"frequency_cm-1": 229, "symmetry": "Au (∥ b)", "relative_intensity": 0, "raman_active": false, "kinetic_energy": "O 78%", "motion": "shifts H₂O groups"}, {"frequency_cm-1": 236, "symmetry": "Ag", "relative_intensity": null, "raman_active": true, "kinetic_energy": "O 86%", "motion": "shifts H₂O groups"}, {"frequency_cm-1": 239, "symmetry": "Bg", "relative_intensity": null, "raman_active": true, "kinetic_energy": "O 90%"}, {"frequency_cm-1": 243, "symmetry": "Bu (⊥ b)", "relative_intensity": 0, "raman_active": false, "kinetic_energy": "O 88%", "motion": "shifts H₂O groups"}, {"frequency_cm-1": 260, "symmetry": "Bg", "relative_intensity": null, "raman_active": true, "kinetic_energy": "O 81%"}, {"frequency_cm-1": 277, "symmetry": "Au (∥ b)", "relative_intensity": 0, "raman_active": false, "kinetic_energy": "O 87%", "motion": "turns H₂PO₄ groups"}, {"frequency_cm-1": 351, "symmetry": "Au (∥ b)", "relative_intensity": 0, "raman_active": false, "kinetic_energy": "O 95%", "motion": "bends H₂PO₄ groups"}, {"frequency_cm-1": 354, "symmetry": "Bg", "relative_intensity": null, "raman_active": true, "kinetic_energy": "O 95%", "motion": "bends H₂PO₄ groups"}, {"frequency_cm-1": 362, "symmetry": "Ag", "relative_intensity": null, "raman_active": true, "kinetic_energy": "O 98%", "motion": "bends H₂PO₄ groups"}, {"frequency_cm-1": 363, "symmetry": "Bu (⊥ b)", "relative_intensity": 0, "raman_active": false, "kinetic_energy": "O 97%", "motion": "bends H₂PO₄ groups"}, {"frequency_cm-1": 374, "symmetry": "Bg", "relative_intensity": null, "raman_active": true, "kinetic_energy": "O 91%", "motion": "bends H₂PO₄ groups"}, {"frequency_cm-1": 396, "symmetry": "Au (∥ b)", "relative_intensity": 0, "raman_active": false, "kinetic_energy": "O 89%", "motion": "bends H₂PO₄ groups"}, {"frequency_cm-1": 405, "symmetry": "Bu (⊥ b)", "relative_intensity": 3, "raman_active": false, "kinetic_energy": "O 91%", "motion": "bends H₂PO₄ groups"}, {"frequency_cm-1": 425, "symmetry": "Ag", "relative_intensity": null, "raman_active": true, "kinetic_energy": "O 89%", "motion": "bends H₂PO₄ groups"}, {"frequency_cm-1": 477, "symmetry": "Bg", "relative_intensity": null, "raman_active": true, "kinetic_energy": "O 54%, H 27%, P 19%", "motion": "bends H₂PO₄ groups"}, {"frequency_cm-1": 481, "symmetry": "Ag", "relative_intensity": null, "raman_active": true, "kinetic_energy": "O 54%, H 24%, P 22%", "motion": "bends H₂PO₄ groups"}, {"frequency_cm-1": 482, "symmetry": "Au (∥ b)", "relative_intensity": 7, "raman_active": false, "kinetic_energy": "O 60%, P 22%, H 18%", "motion": "bends H₂PO₄ groups"}, {"frequency_cm-1": 482, "symmetry": "Bu (⊥ b)", "relative_intensity": 7, "raman_active": false, "kinetic_energy": "O 54%, H 26%, P 20%", "motion": "bends H₂PO₄ groups"}, {"frequency_cm-1": 504, "symmetry": "Bg", "relative_intensity": null, "raman_active": true, "kinetic_energy": "O 65%, P 21%", "motion": "bends H₂PO₄ groups"}, {"frequency_cm-1": 505, "symmetry": "Bu (⊥ b)", "relative_intensity": 4, "raman_active": false, "kinetic_energy": "O 73%, P 21%", "motion": "bends H₂PO₄ groups"}, {"frequency_cm-1": 505, "symmetry": "Ag", "relative_intensity": null, "raman_active": true, "kinetic_energy": "O 74%, P 21%", "motion": "bends H₂PO₄ groups"}, {"frequency_cm-1": 518, "symmetry": "Au (∥ b)", "relative_intensity": 0, "raman_active": false, "kinetic_energy": "O 70%, P 24%", "motion": "bends H₂PO₄ groups"}, {"frequency_cm-1": 518, "symmetry": "Bu (⊥ b)", "relative_intensity": 0, "raman_active": false, "kinetic_energy": "O 64%, H 19%, P 17%", "motion": "bends H₂PO₄ groups"}, {"frequency_cm-1": 525, "symmetry": "Au (∥ b)", "relative_intensity": 2, "raman_active": false, "kinetic_energy": "O 63%, H 20%, P 17%", "motion": "bends H₂PO₄ groups"}, {"frequency_cm-1": 527, "symmetry": "Ag", "relative_intensity": null, "raman_active": true, "kinetic_energy": "O 68%, P 18%", "motion": "bends H₂PO₄ groups"}, {"frequency_cm-1": 530, "symmetry": "Bg", "relative_intensity": null, "raman_active": true, "kinetic_energy": "O 67%, H 20%", "motion": "bends H₂PO₄ groups"}, {"frequency_cm-1": 565, "symmetry": "Au (∥ b)", "relative_intensity": 2, "raman_active": false, "kinetic_energy": "H 69%, O 27%", "motion": "turns H₂O groups"}, {"frequency_cm-1": 567, "symmetry": "Ag", "relative_intensity": null, "raman_active": true, "kinetic_energy": "H 69%, O 25%", "motion": "turns H₂O groups"}, {"frequency_cm-1": 583, "symmetry": "Bu (⊥ b)", "relative_intensity": 6, "raman_active": false, "kinetic_energy": "H 81%, O 17%", "motion": "turns H₂O groups"}, {"frequency_cm-1": 585, "symmetry": "Bg", "relative_intensity": null, "raman_active": true, "kinetic_energy": "H 78%, O 20%", "motion": "turns H₂O groups"}, {"frequency_cm-1": 588, "symmetry": "Ag", "relative_intensity": null, "raman_active": true, "kinetic_energy": "H 90%", "motion": "turns H₂O groups"}, {"frequency_cm-1": 591, "symmetry": "Au (∥ b)", "relative_intensity": 2, "raman_active": false, "kinetic_energy": "H 87%", "motion": "turns H₂O groups"}, {"frequency_cm-1": 607, "symmetry": "Bu (⊥ b)", "relative_intensity": 0, "raman_active": false, "kinetic_energy": "H 74%, O 21%", "motion": "turns H₂O groups"}, {"frequency_cm-1": 612, "symmetry": "Bg", "relative_intensity": null, "raman_active": true, "kinetic_energy": "H 62%, O 32%", "motion": "turns H₂O groups"}, {"frequency_cm-1": 793, "symmetry": "Bg", "relative_intensity": null, "raman_active": true, "kinetic_energy": "H 97%", "motion": "turns H₂O groups"}, {"frequency_cm-1": 799, "symmetry": "Au (∥ b)", "relative_intensity": 2, "raman_active": false, "kinetic_energy": "H 98%", "motion": "turns H₂O groups"}, {"frequency_cm-1": 799, "symmetry": "Ag", "relative_intensity": null, "raman_active": true, "kinetic_energy": "H 98%", "motion": "turns H₂O groups"}, {"frequency_cm-1": 801, "symmetry": "Bu (⊥ b)", "relative_intensity": 2, "raman_active": false, "kinetic_energy": "H 96%", "motion": "turns H₂O groups"}, {"frequency_cm-1": 833, "symmetry": "Bu (⊥ b)", "relative_intensity": 5, "raman_active": false, "kinetic_energy": "H 88%", "motion": "bends H₂PO₄ groups"}, {"frequency_cm-1": 848, "symmetry": "Au (∥ b)", "relative_intensity": 0, "raman_active": false, "kinetic_energy": "H 94%", "motion": "bends H₂PO₄ groups"}, {"frequency_cm-1": 861, "symmetry": "Bg", "relative_intensity": null, "raman_active": true, "kinetic_energy": "H 81%, O 17%", "motion": "bends H₂PO₄ groups"}, {"frequency_cm-1": 862, "symmetry": "Ag", "relative_intensity": null, "raman_active": true, "kinetic_energy": "H 76%, O 22%", "motion": "bends H₂PO₄ groups"}, {"frequency_cm-1": 865, "symmetry": "Bu (⊥ b)", "relative_intensity": 1, "raman_active": false, "kinetic_energy": "H 67%, O 29%", "motion": "bends H₂PO₄ groups"}, {"frequency_cm-1": 866, "symmetry": "Au (∥ b)", "relative_intensity": 0, "raman_active": false, "kinetic_energy": "H 91%", "motion": "bends H₂PO₄ groups"}, {"frequency_cm-1": 873, "symmetry": "Bg", "relative_intensity": null, "raman_active": true, "kinetic_energy": "O 72%, H 23%", "motion": "stretches P–O symmetrically"}, {"frequency_cm-1": 882, "symmetry": "Au (∥ b)", "relative_intensity": 0, "raman_active": false, "kinetic_energy": "O 86%", "motion": "stretches P–O symmetrically"}, {"frequency_cm-1": 882, "symmetry": "Bu (⊥ b)", "relative_intensity": 2, "raman_active": false, "kinetic_energy": "O 66%, H 23%", "motion": "stretches P–O symmetrically"}, {"frequency_cm-1": 885, "symmetry": "Bg", "relative_intensity": null, "raman_active": true, "kinetic_energy": "H 85%", "motion": "bends H₂PO₄ groups"}, {"frequency_cm-1": 888, "symmetry": "Ag", "relative_intensity": null, "raman_active": true, "kinetic_energy": "H 78%, O 19%", "motion": "bends H₂PO₄ groups"}, {"frequency_cm-1": 898, "symmetry": "Ag", "relative_intensity": null, "raman_active": true, "kinetic_energy": "O 61%, H 33%", "motion": "stretches P–O symmetrically"}, {"frequency_cm-1": 925, "symmetry": "Au (∥ b)", "relative_intensity": 11, "raman_active": false, "kinetic_energy": "O 57%, P 39%", "motion": "stretches P–O antisymmetrically"}, {"frequency_cm-1": 941, "symmetry": "Bu (⊥ b)", "relative_intensity": 19, "raman_active": false, "kinetic_energy": "O 49%, P 35%, H 15%", "motion": "stretches P–O antisymmetrically"}, {"frequency_cm-1": 946, "symmetry": "Ag", "relative_intensity": null, "raman_active": true, "kinetic_energy": "O 53%, P 39%", "motion": "stretches P–O antisymmetrically"}, {"frequency_cm-1": 958, "symmetry": "Bg", "relative_intensity": null, "raman_active": true, "kinetic_energy": "O 56%, P 39%", "motion": "stretches P–O antisymmetrically"}, {"frequency_cm-1": 1004, "symmetry": "Ag", "relative_intensity": null, "raman_active": true, "kinetic_energy": "O 63%, P 35%", "motion": "stretches P–O"}, {"frequency_cm-1": 1042, "symmetry": "Au (∥ b)", "relative_intensity": 0, "raman_active": false, "kinetic_energy": "O 62%, P 35%", "motion": "stretches P–O"}, {"frequency_cm-1": 1048, "symmetry": "Bu (⊥ b)", "relative_intensity": 24, "raman_active": false, "kinetic_energy": "O 63%, P 36%", "motion": "stretches P–O"}, {"frequency_cm-1": 1100, "symmetry": "Bg", "relative_intensity": null, "raman_active": true, "kinetic_energy": "O 59%, P 33%", "motion": "stretches P–O"}, {"frequency_cm-1": 1156, "symmetry": "Au (∥ b)", "relative_intensity": 10, "raman_active": false, "kinetic_energy": "O 55%, P 37%", "motion": "stretches P–O"}, {"frequency_cm-1": 1167, "symmetry": "Bg", "relative_intensity": null, "raman_active": true, "kinetic_energy": "O 53%, P 36%", "motion": "stretches P–O antisymmetrically"}, {"frequency_cm-1": 1168, "symmetry": "Bu (⊥ b)", "relative_intensity": 12, "raman_active": false, "kinetic_energy": "O 55%, P 40%", "motion": "stretches P–O antisymmetrically"}, {"frequency_cm-1": 1177, "symmetry": "Ag", "relative_intensity": null, "raman_active": true, "kinetic_energy": "O 52%, P 36%", "motion": "stretches P–O"}, {"frequency_cm-1": 1233, "symmetry": "Au (∥ b)", "relative_intensity": 0, "raman_active": false, "kinetic_energy": "H 91%", "motion": "bends H₂PO₄ groups"}, {"frequency_cm-1": 1237, "symmetry": "Bg", "relative_intensity": null, "raman_active": true, "kinetic_energy": "H 90%", "motion": "bends H₂PO₄ groups"}, {"frequency_cm-1": 1237, "symmetry": "Ag", "relative_intensity": null, "raman_active": true, "kinetic_energy": "H 82%", "motion": "bends H₂PO₄ groups"}, {"frequency_cm-1": 1242, "symmetry": "Bu (⊥ b)", "relative_intensity": 8, "raman_active": false, "kinetic_energy": "H 89%", "motion": "bends H₂PO₄ groups"}, {"frequency_cm-1": 1273, "symmetry": "Bu (⊥ b)", "relative_intensity": 0, "raman_active": false, "kinetic_energy": "H 91%", "motion": "bends H₂PO₄ groups"}, {"frequency_cm-1": 1276, "symmetry": "Ag", "relative_intensity": null, "raman_active": true, "kinetic_energy": "H 91%", "motion": "bends H₂PO₄ groups"}, {"frequency_cm-1": 1304, "symmetry": "Au (∥ b)", "relative_intensity": 10, "raman_active": false, "kinetic_energy": "H 84%", "motion": "bends H₂PO₄ groups"}, {"frequency_cm-1": 1314, "symmetry": "Bg", "relative_intensity": null, "raman_active": true, "kinetic_energy": "H 78%", "motion": "bends H₂PO₄ groups"}, {"frequency_cm-1": 1638, "symmetry": "Bu (⊥ b)", "relative_intensity": 3, "raman_active": false, "kinetic_energy": "H 94%", "motion": "bends H₂O groups"}, {"frequency_cm-1": 1641, "symmetry": "Bg", "relative_intensity": null, "raman_active": true, "kinetic_energy": "H 94%", "motion": "bends H₂O groups"}, {"frequency_cm-1": 1645, "symmetry": "Ag", "relative_intensity": null, "raman_active": true, "kinetic_energy": "H 94%", "motion": "bends H₂O groups"}, {"frequency_cm-1": 1645, "symmetry": "Au (∥ b)", "relative_intensity": 0, "raman_active": false, "kinetic_energy": "H 94%", "motion": "bends H₂O groups"}, {"frequency_cm-1": 2943, "symmetry": "Ag", "relative_intensity": null, "raman_active": true, "kinetic_energy": "H 93%", "motion": "stretches O–H"}, {"frequency_cm-1": 2957, "symmetry": "Bg", "relative_intensity": null, "raman_active": true, "kinetic_energy": "H 93%", "motion": "stretches O–H"}, {"frequency_cm-1": 2964, "symmetry": "Au (∥ b)", "relative_intensity": 100, "raman_active": false, "kinetic_energy": "H 93%", "motion": "stretches O–H"}, {"frequency_cm-1": 2995, "symmetry": "Bu (⊥ b)", "relative_intensity": 58, "raman_active": false, "kinetic_energy": "H 93%", "motion": "stretches O–H"}, {"frequency_cm-1": 3045, "symmetry": "Ag", "relative_intensity": null, "raman_active": true, "kinetic_energy": "H 94%", "motion": "stretches O–H"}, {"frequency_cm-1": 3071, "symmetry": "Bu (⊥ b)", "relative_intensity": 52, "raman_active": false, "kinetic_energy": "H 94%", "motion": "stretches O–H"}, {"frequency_cm-1": 3116, "symmetry": "Au (∥ b)", "relative_intensity": 0, "raman_active": false, "kinetic_energy": "H 93%", "motion": "stretches O–H"}, {"frequency_cm-1": 3139, "symmetry": "Bg", "relative_intensity": null, "raman_active": true, "kinetic_energy": "H 93%", "motion": "stretches O–H"}, {"frequency_cm-1": 3362, "symmetry": "Ag", "relative_intensity": null, "raman_active": true, "kinetic_energy": "H 94%", "motion": "stretches O–H"}, {"frequency_cm-1": 3365, "symmetry": "Au (∥ b)", "relative_intensity": 10, "raman_active": false, "kinetic_energy": "H 94%", "motion": "stretches O–H"}, {"frequency_cm-1": 3369, "symmetry": "Bu (⊥ b)", "relative_intensity": 44, "raman_active": false, "kinetic_energy": "H 94%", "motion": "stretches O–H"}, {"frequency_cm-1": 3374, "symmetry": "Bg", "relative_intensity": null, "raman_active": true, "kinetic_energy": "H 94%", "motion": "stretches O–H"}, {"frequency_cm-1": 3689, "symmetry": "Au (∥ b)", "relative_intensity": 6, "raman_active": false, "kinetic_energy": "H 94%", "motion": "stretches O–H"}, {"frequency_cm-1": 3690, "symmetry": "Ag", "relative_intensity": null, "raman_active": true, "kinetic_energy": "H 94%", "motion": "stretches O–H"}, {"frequency_cm-1": 3690, "symmetry": "Bg", "relative_intensity": null, "raman_active": true, "kinetic_energy": "H 94%", "motion": "stretches O–H"}, {"frequency_cm-1": 3692, "symmetry": "Bu (⊥ b)", "relative_intensity": 17, "raman_active": false, "kinetic_energy": "H 94%", "motion": "stretches O–H"}]}, "structure": {"cell": {"a": 7.151, "b": 7.762, "c": 9.453, "beta": 104.15}, "sites": [["Rb", "4e", 0.1779, 0.2232, 0.0396], ["H", "4e", 0.0642, 0.5162, 0.2148], ["H", "4e", 0.1214, 0.5862, 0.7765], ["H", "4e", 0.3606, 0.6798, 0.4452], ["H", "4e", 0.4261, 0.5061, 0.8305], ["P", "4e", 0.3667, 0.7091, 0.1536], ["O", "4e", 0.0062, 0.5329, 0.7175], ["O", "4e", 0.2035, 0.5855, 0.1018], ["O", "4e", 0.3585, 0.6352, 0.5441], ["O", "4e", 0.3786, 0.7083, 0.8018], ["O", "4e", 0.432, 0.1219, 0.3449]], "relaxed_in": "r²SCAN", "starting_structure": "a calculated one from the Materials Project"}, "ground_state": {"method": "r²SCAN", "program": "dft", "energy_above_hull_meV_per_atom": 5, "magnetic_order": "none"}, "notes_on_the_results": {"notes": ["The Born charges, as means over directions and each element's atoms, are 1.23 for Rb, 0.65 for H, 3.19 for P and −1.40 for O. A line's dipole needn't follow from the mean Born charges, since their principal values run from 0.25 to 1.69 for H and from −2.45 to −0.75 for O."]}, "run_times": {"this_property": ["r²SCAN DFPT Γ-point phonons, permittivity and Born charges with their ground state (44 atoms, 24 k-points, further k-points of its own for the field's response): 72 s on 16 vCPUs (AMD EPYC)."]}}